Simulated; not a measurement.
{"formula": "La5Ag4", "space_group": "C2/m", "property": "magnetic moments under pressure", "method": {"name": "r²SCAN, from cells of slightly less and more volume with the shape and atoms relaxed, at 0 K", "program": "dft", "known_error": "In our tests of r²SCAN on three strongly magnetic metals, the net moment's fall with pressure was within 12% of the measured one in two of them, but three times too small in YFe₂, and in 29 crystals whose d ln m/d ln V was 1 or more, another meta-GGA found no magnetic order in half, and typically differed by a factor of two in the rest."}, "notes": ["The remaining notes are on the crystal's structure and ground state.", "r²SCAN can give a metal moments that are too large, or that the real one lacks, and can choose the wrong order."], "values": {"log_moment_slope_with_log_volume": 0.97, "hydrostatic_bulk_modulus_GPa": 43.7}, "structure": {"cell": {"a": 12.301, "b": 4.077, "c": 11.532, "beta": 109.39}, "sites": [["La", "2a", 0, 0, 0], ["La", "4i", 0.1147, 0, 0.3914], ["La", "4i", 0.239, 0, 0.829], ["Ag", "4i", 0.3939, 0, 0.3943], ["Ag", "4i", 0.4667, 0, 0.1824]], "relaxed_in": "r²SCAN", "starting_structure": "a calculated one from the Alexandria database"}, "ground_state": {"method": "r²SCAN", "program": "dft", "energy_above_hull_meV_per_atom": 41, "magnetic_order": "antiferromagnetic"}, "notes_on_the_results": {"notes": ["With 2% less and more volume (steps of 0.02 in ln V), and the shape and atoms relaxed, in the same magnetic order, the pressure changes by +0.91 and −0.84 GPa, which is a bulk modulus of 43.7 GPa. Each 1% of volume changes a by 0.37%, b by 0.35% and c by 0.23%, and the angles too.", "The integral of the spin density's size, which is 0.28 μB per atom, changes by −2.13% when squeezed and by +1.77% when stretched, so d ln m/d ln V is 0.97."]}, "run_times": {"this_property": ["r²SCAN relaxation in a fixed cell, 7 runs (18 atoms, 192 k-points, spin-polarised): from 1.7 min (1 step) to 7.4 min (3 steps) on 16 vCPUs, summing to 32 min."]}}